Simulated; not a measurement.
{"formula": "LaY3", "space_group": "P6_3/mmc", "property": "Bader charges", "method": {"name": "r²SCAN, with Bader's analysis of the density", "program": "our DFT code", "known_error": "In our tests on over 100 crystals, our DFT code's and VASP's mean charges of an element differed by 0.01 e in the median, and by about 0.3 e at most, in perchlorates, where our DFT code's match a calculation with all the electrons."}, "notes": ["A Bader charge is not an oxidation state: in a salt it's usually smaller, and in an alloy it also counts how the atoms share the space.", "Our own script averages the atoms' charges, and gives any maximum of the density on a bond between two like atoms of a non-metal or metalloid to those atoms.", "Electrons between the atoms, as in an electride, count as an atom's unless the density has a maximum there.", "The remaining notes are on the crystal's structure and ground state.", "r²SCAN can give a metal moments that are too large, or that the real one lacks, and can choose the wrong order."], "caution": "The crystal's structure or ground state is in some doubt; see the notes after the results.", "values": {"mean_charges_e": {"La": 0.11, "Y": -0.01}, "mean_basin_volumes_Å3": {"La": 36.8, "Y": 34.4}, "electrons_outside_the_atoms_per_formula_unit": 0.1}, "structure": {"cell": {"a": 7.411, "c": 5.933}, "sites": [["La", "2c", "1/3", "2/3", 0.25], ["Y", "6h", 0.8368, 0.6736, 0.25]], "relaxed_in": "r²SCAN", "starting_structure": "a calculated one from the Alexandria database"}, "ground_state": {"method": "r²SCAN", "program": "our DFT code", "energy_above_hull_meV_per_atom": 26, "magnetic_order": "ferromagnetic", "kind_of_order_is_decided_in_this_method": false}, "notes_on_the_results": {"notes": ["The density has maxima away from the nuclei, whose 0.10 electrons per formula unit belong to no atom.", "The remaining notes are on the crystal's structure and ground state.", "Learned potentials relaxed some other structures of this formula and put them higher, and DFT didn't calculate them, so one may still be lower.", "The magnetic order is undecided, since the lowest states are too close to rank with confidence."]}, "run_times": {"this_property": ["Our DFT code, r²SCAN single point with Bader charges (8 atoms, 490 k-points, spin-polarised): 95 s on 4 vCPUs (AMD EPYC)."]}}